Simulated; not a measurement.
{"formula": "TiNb2Rh", "space_group": "P4mm", "property": "optical response and colour of a metal", "method": {"name": "r²SCAN", "program": "dft", "known_error": "In our tests on 21 metals, its reflectance near 633 nm missed the measured one by 4 percentage points in the median, but by 19 to 28 in copper, TiN and AuAl₂, and in an earlier test by 38 in VN."}, "notes": ["The spectrum is that of independent particles, without local fields or spin–orbit coupling. The free electrons' damping isn't calculated, but taken as 0.1 eV. The transitions between bands are smeared by 0.1 eV, and their lifetimes, which would smooth peaks and dips, are left out.", "A reflectance is a flat surface's at normal incidence, and the colour is that of its mirror reflection in daylight. They and ε are means over polarisations. The film is free-standing and has that mean ε, and the sunlight is AM1.5G. The sphere is far smaller than the wavelength, and a value for a range is a mean over photon energy. The dip is the lowest clear local minimum from 390 to 750 nm, and its place is only rough.", "The lowest plasmon is taken as the first energy at which ε₁ rises through zero with an ε₂ under 2, or under 5 if that zero is sharp. The strongest peak of energy loss can lie far higher. Over 8 eV ε₁ often grazes zero, so the plasmon can be many eV wide, and another zero could have counted. Its energy hasn't been tested against measurement."], "structure": {"cell": {"a": 3.199, "c": 6.435}, "sites": [["Ti", "1a", 0, 0, 0], ["Nb", "1a", 0, 0, 0.49], ["Nb", "1b", 0.5, 0.5, 0.7487], ["Rh", "1b", 0.5, 0.5, 0.2423]], "relaxed_in": "r²SCAN", "starting_structure": "a calculated one from the Alexandria database"}, "values": {"unscreened_plasma_energy_of_free_electrons_eV": 4.77, "least_unscreened_plasma_energy_over_polarisations_eV": 3.75, "polarisation_of_plasmon_and_onset": "across c", "lowest_plasmon_eV": 11.17, "interband_onset_eV": null, "reflectance_percent": {"450 nm": 52, "550 nm": 60, "633 nm": 65, "650 nm": 66}, "permittivity_at_633_nm": {"ε1": -9.1, "ε2": 26}, "dip_in_reflectance": {"wavelength_nm": 460, "reflectance_percent": 52}, "interband_ε2": {"0.5 eV": 103, "0.75 eV": 85, "1 eV": 66, "1.25 eV": 50, "1.5 eV": 37, "2 eV": 25, "3 eV": 20, "5 eV": 12}, "plasmonic_quality_−ε1/ε2_at_633_nm": 0.34, "colour_CIELAB": {"L*": 82, "a*": 2, "b*": 7, "C*": 8}, "sunlight_absorbed_by_an_opaque_piece_percent": 34, "daylight_through_a_10_nm_film_percent": 20, "width_of_hyperbolic_range_eV": 0.0, "absorption_of_a_small_sphere_in_water_um2_per_um3": {"400 to 700 nm": 12, "700 to 1350 nm": 3.2}, "mean_interband_ε2_from_800_to_2500_nm": 67}, "ground_state": {"method": "r²SCAN", "program": "dft", "energy_above_hull_meV_per_atom": 83, "magnetic_order": "none"}, "notes_on_the_results": {"notes": ["The free electrons' plasma energy is 4.77 eV (5.2 across c and 3.8 along c). The plasmon is given for light polarised across c, where the crystal conducts best. With the transitions between bands, the lowest plasmon lies at 11.17 eV, where that polarisation's ε₁ rises through zero and ε₂, with the free electrons' part, is 1.6.", "For light polarised across c, the ε₂ of the transitions between bands is already over 1 at 0.3 eV, the lowest energy that is looked at, so no onset is given. A clear window, in which it stays under 1 just above the plasmon, is looked for only where the plasmon lies under 5 eV.", "At 633 nm, depending on the polarisation, it reflects 66% across c and 63% along c, a contrast of 3 points.", "The absorption of a small sphere of it in water has no strong, clear peak between 0.5 and 5 eV, but rises to 40 μm² per μm³ by 5 eV. The sphere's plasmon needs ε₁ near −3.5 and a small ε₂.", "From 2.38 eV to 3.45 eV, ε₁ is negative for one polarisation and positive for another, and that is the widest of several such stretches. But to count as hyperbolic it has to be larger in size than ε₂ in both, and no such range is 0.05 eV wide. Within that stretch it comes nearest at 2.59 eV, where ε is −2.4 + 17i across c and 2.5 + 18i along c."]}, "run_times": {"this_property": ["r²SCAN single point with independent-particle optics (4 atoms, 968 k-points, 484-point k-mesh for the optics, 70 bands, k·p interpolation between the k-points): 53 s on 4 vCPUs (Intel Xeon)."]}}